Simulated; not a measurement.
{"formula": "WP2O7", "space_group": "Pa-3", "property": "magnetic ground state among collinear orders", "method": {"name": "r²SCAN+U (U = 3 eV on W)", "program": "dft", "known_error": "On oxides and halides with a U in our tests, it told rightly whether a magnet has a net moment or is an antiferromagnet in 158 of 184, missed measured ordered moments by 0.3 μB on average, and gave an order to 10 of 11 that really have none. Its competing phases and elements may have used one too. Put on one zero, their energies agreed within 0.13 meV per atom in nine of ten, but about one magnetic run in fifty ended in another state."}, "notes": ["The moments are spins alone, and a site's is that within a sphere whose radius is about 0.4 of its atom's shortest bond. That holds only a third to three quarters of a 4d or 5d ion's spin.", "The values with spin–orbit coupling rest on a further run, with no atom moved and the spins started along c. All the others leave it out.", "A real form can lie above another if it is made at high pressure or temperature. DFT can also misrank two forms, as r²SCAN puts rutile above anatase, and hcp Co above bcc.", "The gap in r²SCAN+U may be too narrow, but a U on Mo or W can also open a gap in a crystal that is really a metal.", "The magnetic orders were compared without spin–orbit coupling, which is strong on W, and can change which is lowest."], "caution": "Some of these results are doubtful; see the notes after them.", "values": {"magnetic_order": "antiferromagnetic", "kind_of_order_is_decided_in_this_method": true, "net_moment_μB_per_formula_unit": 0.0, "site_moments_μB": {"W": [0.96, -0.96]}, "with_spin_orbit": {"sizes_of_spin_moments_μB": {"W": 0.94}}, "without_it_on_the_same_k_points": {"sizes_of_spin_moments_μB": {"W": 0.96}}, "list_of_orders": [{"order": "spins opposed in half of the W–W pairs at 5.86 Å", "energy_meV_per_magnetic_atom": -1.3}, {"order": "the ground state's order (spins opposed in 2/3 of the W–W pairs at 5.86 Å)", "energy_meV_per_magnetic_atom": -1.1}, {"order": "spins opposed in 1/3 of the W–W pairs at 5.86 Å", "energy_meV_per_magnetic_atom": -0.8}, {"order": "parallel spins", "energy_meV_per_magnetic_atom": 0}]}, "structure": {"cell": {"a": 8.292}, "sites": [["W", "4a", 0, 0, 0], ["P", "8c", 0.39, 0.39, 0.39], ["O", "4b", 0.5, 0.5, 0.5], ["O", "24d", 0.0547, 0.7183, 0.4094]], "relaxed_in": "r²SCAN+U (U = 3 eV on W)", "starting_structure": "a calculated one from the Materials Project"}, "ground_state": {"method": "r²SCAN+U", "program": "dft", "energy_above_hull_meV_per_atom": 38}, "notes_on_the_results": {"notes": ["By their coarse meshes of k-points, the list's energies can be several meV off.", "The crystal lies 38 meV per atom above another structure of this formula, one from the Materials Project in space group P2_1.", "Spins are opposed in 2/3 of the W–W pairs at 5.86 Å and in none at 8.29 Å. The spins form alternating (100) layers, 4.1 Å apart.", "This is the lowest state found from five collinear starts. The list's distances and energies, per W, are from rougher runs with fewer k-points, on the structure relaxed from parallel spins. With the full k-points, and relaxed only where that promised a gain, this state lies 1.1 meV per W below parallel spins. Relaxing this order promised next to no gain, so its structure is the one to which the parallel start relaxed. The order that is lowest in the list has no final run to set against this one, so the pattern of the opposed spins is in doubt. The list leaves out the state without moments, which lies at +1861.", "The electrons with a U may settle in several states, and this is the lowest that a search found in this cell."]}}